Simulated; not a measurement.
{"formula": "Sc4Pt2Zn3", "space_group": "P-3m1", "property": "plasma frequency and Fermi velocity", "method": {"name": "r²SCAN", "program": "The DFT code and BoltzTraP2 26.3.1", "known_error": "In our tests on 28 metals, its plasma frequencies missed the measured ones by 13% in the median and were mostly too high, most of all in the magnets Fe and FeSn, at 1.7 and 2.6 times the measured."}, "notes": ["BoltzTraP2 interpolated the bands from 165 irreducible k-points. The sums over the Fermi surface are at 300 K, without spin–orbit coupling. The plasma frequency is Drude's, unscreened. All electrons are taken to have one mean free path λ, which isn't calculated. Correlations that make electrons heavier are left out."], "values": {"plasma_frequency_eV": 2.72, "rms_fermi_velocity_1e5_m_per_s": 2.88, "resistivity_times_mean_free_path_1e-16_ohm_m2": 20.4, "lowest_plasma_frequency_eV": 2.36, "highest_plasma_frequency_eV": 2.89, "resistivity_times_mean_free_path_along_best_axis_1e-16_ohm_m2": 19.1, "resistivity_times_mean_free_path_along_worst_axis_1e-16_ohm_m2": 23.5}, "structure": {"cell": {"a": 4.52, "c": 9.184}, "sites": [["Sc", "2c", 0, 0, 0.3297], ["Sc", "2d", "1/3", "2/3", 0.1147], ["Pt", "2d", "1/3", "2/3", 0.8169], ["Zn", "1a", 0, 0, 0], ["Zn", "2d", "1/3", "2/3", 0.5159]], "relaxed_in": "r²SCAN", "starting_structure": "a calculated one from the Alexandria database"}, "ground_state": {"method": "r²SCAN", "program": "dft", "energy_above_hull_meV_per_atom": 38, "magnetic_order": "none"}, "notes_on_the_results": {"notes": ["The plasma frequency is 2.89 eV in the ab plane and 2.36 along c, with a root mean square of 2.72. On their own k-mesh, these sums have 0.62 states per eV and atom at the Fermi level.", "The resistivity times λ is 19.1 × 10⁻¹⁶ Ω m² in the ab plane and 23.5 along c, with a harmonic mean of 20.4."]}, "run_times": {"this_property": ["r²SCAN single point with band energies (9 atoms, 375 k-points, bands at 58 k-points): 16 s on 4 vCPUs (AMD EPYC).", "r²SCAN single point with band energies, 2 runs (9 atoms, 375 k-points): 9 s (bands at 165 k-points) and 12 s (bands at 320 k-points) on 16 vCPUs (AMD EPYC).", "BoltzTraP2, band interpolation and Boltzmann transport, 2 runs (9 atoms, 5 bands): 3 s (58 irreducible k-points) and 3 s (165 irreducible k-points) on 4 vCPUs (AMD EPYC).", "Together these used 7.1 vCPU-minutes."]}}